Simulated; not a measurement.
{"formula": "Na2CN2", "space_group": "C2/m", "property": "infrared spectrum", "method": {"name": "r²SCAN, from the harmonic vibrations at Γ and the Born charges", "program": "our DFT code", "known_error": "In our tests of r²SCAN on 200 measured infrared and Raman lines of 41 crystals, half of the frequencies were within 1.6% and nine in ten within 7%, soft ones worst, but no intensity was compared with a measurement."}, "notes": ["By symmetry, the optical modes are 4Ag + 2Bg, seen in Raman spectra alone; and 2Au + 4Bu, seen in infrared spectra alone.", "Only a few kinds of bond are examined in naming a mode's motion, so it may also stretch others.", "The lines are at their harmonic, transverse frequencies. Stability away from Γ wasn't calculated. Intensities are areas, averaged over directions and for a mole of the formula as it's written. A relative one has the largest as 100, and is null where symmetry forbids the line. Brackets give the direction of the field that is absorbed. Only the main shares of the kinetic energy are given.", "The remaining notes are on the crystal's structure and ground state.", "The gap in r²SCAN is typically 20 to 30% too narrow, by our tests."], "caution": "The crystal's structure or ground state is in some doubt; see the notes after the results.", "values": {"infrared_active_lines": 6, "strongest_line_cm-1": 2052, "its_intensity_km_per_mol": 1739, "total_intensity_km_per_mol": 2433, "highest_polar_longitudinal_frequency_cm-1": 2152, "lines": [{"frequency_cm-1": 135, "symmetry": "Bg", "relative_intensity": null, "raman_active": true, "kinetic_energy": "Na 63%, N 37%"}, {"frequency_cm-1": 142, "symmetry": "Ag", "relative_intensity": null, "raman_active": true, "kinetic_energy": "Na 59%, N 41%"}, {"frequency_cm-1": 220, "symmetry": "Ag", "relative_intensity": null, "raman_active": true, "kinetic_energy": "Na 64%, N 36%"}, {"frequency_cm-1": 221, "symmetry": "Bu (⊥ b)", "relative_intensity": 13, "raman_active": false, "kinetic_energy": "Na 47%, N 38%, C 16%"}, {"frequency_cm-1": 229, "symmetry": "Au (∥ b)", "relative_intensity": 11, "raman_active": false, "kinetic_energy": "Na 47%, N 37%, C 17%"}, {"frequency_cm-1": 230, "symmetry": "Bu (⊥ b)", "relative_intensity": 14, "raman_active": false, "kinetic_energy": "Na 46%, N 41%"}, {"frequency_cm-1": 243, "symmetry": "Ag", "relative_intensity": null, "raman_active": true, "kinetic_energy": "Na 77%, N 23%"}, {"frequency_cm-1": 246, "symmetry": "Bg", "relative_intensity": null, "raman_active": true, "kinetic_energy": "N 63%, Na 37%", "motion": "turns CN₂ groups"}, {"frequency_cm-1": 663, "symmetry": "Au (∥ b)", "relative_intensity": 1, "raman_active": false, "kinetic_energy": "C 69%, N 31%", "motion": "bends CN₂ groups"}, {"frequency_cm-1": 677, "symmetry": "Bu (⊥ b)", "relative_intensity": 1, "raman_active": false, "kinetic_energy": "C 73%, N 27%", "motion": "bends CN₂ groups"}, {"frequency_cm-1": 1288, "symmetry": "Ag", "relative_intensity": null, "raman_active": true, "kinetic_energy": "N 100%", "motion": "stretches C–N symmetrically"}, {"frequency_cm-1": 2052, "symmetry": "Bu (⊥ b)", "relative_intensity": 100, "raman_active": false, "kinetic_energy": "C 71%, N 29%", "motion": "stretches C–N antisymmetrically"}]}, "structure": {"cell": {"a": 5.016, "b": 4.953, "c": 5.439, "beta": 108.99}, "sites": [["Na", "4i", 0.3224, 0, 0.693], ["C", "2a", 0, 0, 0], ["N", "4i", 0.1625, 0, 0.2259]], "relaxed_in": "r²SCAN", "starting_structure": "a calculated one from the Materials Project"}, "ground_state": {"method": "r²SCAN", "program": "our DFT code", "energy_above_hull_meV_per_atom": 0, "magnetic_order": "none"}, "notes_on_the_results": {"notes": ["The Born charges, as means over directions and each element's atoms, are 1.08 for Na, 0.94 for C and −1.55 for N. A line's dipole needn't follow from the mean Born charges, since their principal values run from −0.21 to 3.20 for C and from −2.74 to −0.93 for N.", "The remaining notes are on the crystal's structure and ground state.", "Only estimates put some other structures of this formula higher, so one may still be lower. They rest partly on a stored DFT result in ABINIT's r²SCAN, shifted by a fit to the scale of our DFT code's r²SCAN, and partly on a structure that a learned potential relaxed, and DFT didn't."]}, "run_times": {"this_property": ["Our DFT code, r²SCAN DFPT Γ-point phonons, permittivity and Born charges with their ground state (5 atoms, 144 k-points, further k-points of its own for the field's response): 11 s on 16 vCPUs (AMD EPYC)."]}}